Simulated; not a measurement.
{"formula": "C6H12ClNO2", "space_group": "P2_1", "property": "effective masses", "method": {"name": "r²SCAN+rVV10 without spin–orbit coupling or phonons, as the bare bands' conductivity masses, averaged over each edge's carriers at 300 K", "program": "The DFT code and BoltzTraP2 26.3.1"}, "notes": ["A carrier's mass is the harmonic mean over directions.", "The distance to the next band is the least at one k-point, among the states within 0.1 eV of the edge.", "A density-of-states mass gives the effective density of states at 300 K, and can lie under the conductivity mass where a band isn't parabolic.", "Values are capped at 50 mₑ. A heavier mass is only rough, and the interpolation's noise can make it far too light.", "Coordinates of k are in the reciprocal axes of the conventional cell.", "The remaining notes are on the crystal's structure and ground state.", "In a crystal of molecules, the gap in r²SCAN+rVV10 was typically 35 to 45% narrower than by G₀W₀ in our tests."], "values": {"electron_mass_mₑ": 11, "electron_masses_by_direction_mₑ": {"along b": 5.4, "at 5° from a": 14, "at 5° from the normal to the ab plane": "over 50"}, "electron_density_of_states_mass_mₑ": 9.7, "effective_density_of_conduction_states_at_300_K_per_cm3": 7.6e+20, "conduction_bottom_at": "zone-boundary point k = (0, 0, 0.5)", "distance_to_the_next_conduction_band_eV": 0.04, "hole_mass_mₑ": 6.9, "hole_masses_by_direction_mₑ": {"along b": 4.5, "at 11° from [10−1]": 6.0, "at 16° from [101]": 23}, "hole_density_of_states_mass_mₑ": 12, "effective_density_of_valence_states_at_300_K_per_cm3": 1e+21, "valence_top_at": "near k = (0.42, 0.38, −0.04)", "distance_to_the_next_valence_band_eV": 0.0}, "structure": {"cell": {"a": 7.132, "b": 6.982, "c": 7.729, "beta": 98.06}, "sites": [["C", "2a", 0.0353, 0, 0.2646], ["C", "2a", 0.0629, 0.5483, 0.5777], ["C", "2a", 0.0899, 0.5514, 0.9039], ["C", "2a", 0.2527, 0.4432, 0.5922], ["C", "2a", 0.3477, 0.4701, 0.4311], ["C", "2a", 0.3796, 0.4965, 0.7601], ["H", "2a", 0.0242, 0.0105, 0.5451], ["H", "2a", 0.0298, 0.5073, 0.0194], ["H", "2a", 0.071, 0.847, 0.2653], ["H", "2a", 0.0894, 0.7029, 0.5752], ["H", "2a", 0.118, 0.7052, 0.9106], ["H", "2a", 0.1677, 0.0794, 0.2691], ["H", "2a", 0.2242, 0.2886, 0.5961], ["H", "2a", 0.2636, 0.3073, 0.9177], ["H", "2a", 0.3644, 0.4927, 0.0257], ["H", "2a", 0.4147, 0.6488, 0.7643], ["H", "2a", 0.4142, 1.003, 0.6494], ["H", "2a", 0.4898, 0.9137, 0.2208], ["O", "2a", 0.2609, 0.465, 0.284], ["O", "2a", 0.466, 0.9943, 0.535], ["N", "2a", 0.2784, 0.4554, 0.9123], ["Cl", "2a", 0.3078, 0.0143, 0.8697]], "relaxed_in": "r²SCAN+rVV10", "starting_structure": "a measured one from the Crystallography Open Database"}, "ground_state": {"method": "r²SCAN+rVV10", "program": "dft", "energy_above_hull_meV_per_atom": 109, "magnetic_order": "none"}, "notes_on_the_results": {"notes": ["Electrons, whose edge lies at the zone-boundary point k = (0, 0, 0.5): 5.38 mₑ along b, 13.9 at 5° from a and 66 at 5° from the normal to the ab plane, with a harmonic mean of 11.0. Their density-of-states mass, with all bands and valleys, is 9.74 mₑ. At the edge's own wavevector, the next band lies 0.32 eV higher. Among the states within 0.1 eV of the edge, that vertical distance falls to about 0.04 eV.", "The remaining notes are on the crystal's structure and ground state.", "Its volume ends 5% smaller than in the measured structure from which it began. The calculation leaves out thermal and zero-point expansion."], "on_the_method": {"known_error": "We have no test on crystals of molecules or on bands as narrow as its electrons' and holes', whose masses depend strongly on the functional, and whose real carriers often hop as small polarons."}}, "run_times": {"this_property": ["r²SCAN+rVV10 single point with band energies, 7 runs (44 atoms, 24 k-points): from 6 s (bands at 2 k-points) to 42 s (bands at 320 k-points) on 16 vCPUs (AMD EPYC), summing to 2.5 min.", "BoltzTraP2, band interpolation and Boltzmann transport (44 atoms, 8 bands, 646 irreducible k-points): 28 s on 4 vCPUs (AMD EPYC).", "Together these used 42 vCPU-minutes."]}}